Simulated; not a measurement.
{"material": "amorphous SiO₂/largely crystalline HfO₂ with an oxide layer of 75% Ca and 25% Sr", "family": "dipole layers between amorphous silica and largely crystalline hafnia", "design": {"dopant": "Sr", "codopant": "Ca", "share": 75}, "added_cations_1e14_per_cm2": {"Ca": 5.44, "Sr": 1.81}, "method": "Learned potentials made this structure. NEP89 quenched the two films, and PET-MAD relaxed them, and then, with every mass set to 25 u, melted the middle of the stack at 5000 K, held it at 3200 K for 4.5 ps, cooled it to 1400 K in 9 ps and then to 100 K, and relaxed it. r²SCAN at 500 eV (PAW, Γ point, dipole correction) then relaxed it for up to 12 steps, towards 0.12 eV/Å. Atoms tagged 0 stayed where the potentials put them, and those tagged 2 moved as one body. The undoped stacks' and crystalline oxides' values were calculated beforehand in the DFT code, with the same PAW files. A threshold shift is the vacuum step of a blank, which is the same stack with a layer of HfO₂, less this stack's.", "check_against_measurements": "This method missed its check: for six elements, differences between mean shifts were 0.32 V off, where 0.25 was allowed and predicting no change gives 0.44. That supports a large change's direction, and not its size. The other quantities are unchecked. No measured shift was compared for Ca. Measured with Sr alone, in other stacks: the most negative of five caps of unknown dose (Kirsch et al., Applied Physics Letters, 2008), whose shifts were 0.25 to 0.6 V in size (Sivasubramani et al., VLSI Symposium 2007).", "limits": "There is no silicon channel, gate metal or fixed charge, and the layer was put at the interface by hand. The potentials have no explicit long-range electrostatics. PET-MAD's energies favour large dipoles more than r²SCAN's do, so it probably exaggerates differences between layers. The slab's free faces can set its gap. The melt's height is fixed by an assumed volume for each oxide, which the added thickness mostly repeats.", "note": "This is one small glass. Its step scatters from glass to glass by 0.6 to 1.2 V, depending on the layer, so only the mean of many is a prediction. A state's shares are as the DFT code divides it among the atoms, and another division would give other shares.", "zero_of_the_shifts": "The blank only adds HfO₂ to HfO₂, which should shift nothing, yet its vacuum step lies 0.26 ± 0.05 V from that of the stack with no layer, for an unknown cause. So the zero of these shifts is unsure by about that much, and those from the blank were mostly more negative than the measured ones.", "threshold_shift_of_all_cells_V": {"mean": -0.994, "standard_error": 0.088, "cells": 128, "mean_from_the_stack_with_no_layer": -0.729}, "r2SCAN": {"vacuum_step_hafnia_less_silica_eV": -0.813, "slab_gap_eV": 3.633, "highest_filled_state_shares": {"O": 0.94, "Si": 0.03, "Hf": 0.0, "Ca": 0.03, "Sr": 0.0}, "lowest_empty_state_shares": {"O": 0.63, "Si": 0.14, "Hf": 0.09, "Ca": 0.1, "Sr": 0.04}, "threshold_shift_V": -0.712, "largest_force_left_eV_per_angstrom": 0.053, "dopants": {"Ca": {"effective_coordination_number": 4.99, "oxygen_bond_angstrom": 2.357, "share_of_its_oxygens_on_Si": 0.69, "share_of_its_oxygens_on_Hf": 0.31}, "Sr": {"effective_coordination_number": 5.39, "oxygen_bond_angstrom": 2.546, "share_of_its_oxygens_on_Si": 0.62, "share_of_its_oxygens_on_Hf": 0.46}}, "Si_O_Si_bridges": 42, "oxygens_on_one_Si": 12, "O_O_bonds": 0}, "structure_from_the_learned_potentials": {"cell_angstrom": [10.5, 10.5, 29.0], "elements": "O Si Si O O O Si O O O O Si O Si Si O Si Si O O O Si Si O O O O O O O O O Si O O O Si Si O O O Si O O O O Si O Si O Si O O O O Si O O Si Si O O Si Si O O Si O Si O O O Hf O O Hf O O Hf O O O Hf Hf Hf O O Hf O O Hf O O Hf O O O Hf O O O O O O Hf Hf O O O O O O O O O O O Hf Hf O O O O O O Hf Hf O O Hf O O Hf Hf Hf O O O O Hf O Hf Hf Hf Ca O Ca Ca Ca Ca O O O Sr O O Sr O Ca O", "tags": "1101111001111010111110111011011110010100000000110000011001111100100100001221221122211221221112221111111221112112122212211121221222112222211112211111111111111111", "positions_angstrom": [[1.699, 2.632, 9.571], [2.003, 8.314, 9.513], [0.545, 3.571, 8.994], [0.267, 1.951, 13.032], [10.398, 4.206, 10.356], [8.944, 3.332, 14.259], [3.387, 0.135, 11.026], [4.433, 6.752, 5.407], [5.133, 9.379, 5.903], [8.415, 9.368, 10.796], [4.839, 5.514, 9.659], [8.616, 6.49, 11.421], [4.413, 9.294, 14.788], [8.955, 9.348, 7.044], [4.788, 8.94, 13.29], [5.259, 4.156, 5.463], [0.586, 8.166, 12.174], [6.965, 8.844, 11.372], [0.458, 9.72, 12.686], [4.624, 1.044, 10.425], [7.133, 7.246, 11.507], [8.358, 6.497, 8.297], [3.152, 6.467, 13.345], [6.423, 2.91, 13.366], [2.064, 0.972, 11.517], [4.256, 7.725, 7.845], [8.934, 6.56, 9.825], [3.295, 5.093, 12.541], [6.817, 6.023, 8.221], [3.875, 9.958, 12.395], [9.71, 7.325, 12.369], [6.346, 9.308, 12.814], [5.854, 0.337, 9.599], [9.848, 2.943, 8.02], [9.446, 10.3, 8.258], [3.18, 6.388, 14.944], [4.066, 5.213, 5.841], [0.519, 0.701, 12.006], [5.896, 3.523, 7.874], [5.955, 1.586, 5.948], [10.474, 4.151, 5.73], [6.244, 3.152, 6.328], [1.408, 8.662, 8.081], [2.59, 8.597, 5.84], [10.284, 9.016, 6.118], [8.441, 7.936, 7.618], [7.311, 3.388, 14.635], [9.926, 0.899, 10.754], [6.064, 0.06, 6.562], [7.864, 3.404, 6.141], [1.165, 8.214, 6.548], [2.559, 4.74, 5.394], [1.379, 4.453, 7.897], [7.407, 0.956, 9.725], [2.998, 9.51, 9.944], [1.242, 4.994, 6.345], [0.971, 6.608, 6.377], [2.623, 6.808, 9.546], [9.876, 1.972, 14.551], [8.846, 0.1, 9.79], [5.933, 9.326, 10.221], [6.86, 4.136, 10.223], [9.262, 3.897, 6.805], [3.867, 6.323, 8.634], [4.464, 7.392, 12.848], [5.434, 0.229, 8.061], [4.122, 8.143, 6.246], [0.811, 8.274, 10.591], [6.134, 4.733, 8.935], [9.126, 5.378, 7.447], [7.634, 10.082, 6.404], [3.843, 5.244, 7.44], [3.715, 2.479, 17.939], [5.555, 7.675, 21.79], [5.554, 10.399, 21.596], [0.348, 2.428, 17.905], [9.055, 7.675, 21.788], [7.307, 5.189, 23.551], [0.213, 7.501, 18.176], [7.303, 3.681, 19.697], [9.057, 10.398, 21.597], [0.304, 2.748, 23.601], [9.055, 3.896, 23.178], [9.039, 4.843, 19.434], [7.282, 2.382, 18.021], [3.804, 5.19, 23.551], [9.053, 2.424, 21.788], [3.904, 7.683, 18.534], [3.804, 7.998, 23.603], [7.304, 2.747, 23.606], [9.236, 10.353, 19.482], [0.342, 1.102, 19.872], [7.604, 7.773, 16.032], [9.056, 9.145, 23.18], [0.305, 7.997, 23.603], [0.306, 10.44, 23.553], [1.784, 7.442, 13.011], [2.001, 4.942, 19.427], [5.779, 8.751, 18.374], [2.66, 9.037, 17.695], [7.268, 6.282, 19.83], [8.659, 8.734, 18.444], [0.464, 9.103, 19.382], [0.304, 5.19, 23.551], [2.055, 3.895, 23.178], [7.246, 7.377, 17.885], [3.847, 6.313, 20.006], [5.483, 1.07, 17.828], [7.305, 10.438, 23.553], [3.807, 1.13, 19.884], [7.14, 2.397, 15.938], [9.056, 5.149, 21.594], [3.772, 3.852, 19.551], [2.056, 10.398, 21.596], [5.555, 5.149, 21.595], [5.555, 2.424, 21.79], [7.314, 0.822, 19.823], [5.555, 3.896, 23.178], [7.304, 6.56, 22.077], [5.638, 3.65, 17.852], [0.284, 3.778, 19.588], [0.222, 6.287, 19.934], [2.055, 2.424, 21.788], [9.096, 0.926, 17.807], [3.805, 2.748, 23.604], [3.804, 1.309, 22.079], [5.572, 4.893, 19.466], [7.305, 7.997, 23.605], [2.054, 5.149, 21.595], [2.055, 9.145, 23.179], [2.061, 1.158, 17.897], [3.796, 9.094, 19.947], [0.304, 6.559, 22.077], [5.556, 9.146, 23.18], [0.303, 1.309, 22.078], [2.054, 7.676, 21.786], [3.805, 10.439, 23.554], [3.944, 2.777, 16.026], [9.004, 3.5, 17.817], [2.149, 10.283, 19.367], [0.148, 8.047, 16.243], [7.304, 1.31, 22.079], [3.804, 6.56, 22.077], [5.428, 10.4, 19.476], [4.761, 4.899, 15.956], [9.102, 6.183, 17.829], [8.591, 3.21, 11.313], [8.948, 9.641, 16.116], [5.869, 4.984, 12.158], [2.312, 8.441, 15.566], [0.276, 2.274, 15.843], [5.359, 6.27, 17.826], [6.884, 4.912, 14.994], [9.045, 6.089, 15.109], [1.975, 3.712, 17.774], [2.075, 6.534, 18.094], [5.262, 1.119, 15.076], [8.333, 5.185, 12.269], [1.882, 3.588, 11.481], [9.077, 0.611, 14.518]]}, "structure_after_r2SCAN": {"cell_angstrom": [10.5, 10.5, 29.0], "elements": "O Si Si O O O Si O O O O Si O Si Si O Si Si O O O Si Si O O O O O O O O O Si O O O Si Si O O O Si O O O O Si O Si O Si O O O O Si O O Si Si O O Si Si O O Si O Si O O O Hf O O Hf O O Hf O O O Hf Hf Hf O O Hf O O Hf O O Hf O O O Hf O O O O O O Hf Hf O O O O O O O O O O O Hf Hf O O O O O O Hf Hf O O Hf O O Hf Hf Hf O O O O Hf O Hf Hf Hf Ca O Ca Ca Ca Ca O O O Sr O O Sr O Ca O", "tags": "1101111001111010111110111011011110010100000000110000011001111100100100001221221122211221221112221111111221112112122212211121221222112222211112211111111111111111", "positions_angstrom": [[1.666, 2.594, 9.564], [2.0, 8.294, 9.498], [0.545, 3.571, 8.994], [0.297, 1.994, 12.824], [10.402, 4.208, 10.348], [8.844, 3.301, 13.942], [3.436, 0.094, 11.01], [4.433, 6.752, 5.407], [5.133, 9.379, 5.903], [8.428, 9.338, 10.763], [4.84, 5.512, 9.655], [8.628, 6.474, 11.352], [4.427, 9.145, 14.713], [8.955, 9.348, 7.044], [4.838, 8.849, 13.219], [5.259, 4.156, 5.463], [0.552, 8.172, 12.064], [6.983, 8.799, 11.311], [0.52, 9.708, 12.637], [4.642, 1.024, 10.402], [7.132, 7.199, 11.398], [8.358, 6.497, 8.297], [3.148, 6.456, 13.148], [6.454, 2.767, 12.877], [2.111, 0.919, 11.471], [4.256, 7.725, 7.845], [8.993, 6.566, 9.784], [3.331, 5.042, 12.436], [6.817, 6.023, 8.221], [3.959, 9.983, 12.403], [9.681, 7.35, 12.313], [6.394, 9.233, 12.77], [5.873, 0.324, 9.589], [9.848, 2.943, 8.02], [9.446, 10.3, 8.258], [3.125, 6.456, 14.741], [4.066, 5.213, 5.841], [0.552, 0.675, 11.898], [5.896, 3.523, 7.874], [5.955, 1.586, 5.948], [10.474, 4.151, 5.73], [6.244, 3.152, 6.328], [1.408, 8.662, 8.081], [2.59, 8.597, 5.84], [10.284, 9.016, 6.118], [8.441, 7.936, 7.618], [7.191, 3.282, 14.214], [9.959, 0.847, 10.675], [6.064, 0.06, 6.562], [7.864, 3.404, 6.141], [1.165, 8.214, 6.548], [2.559, 4.74, 5.394], [1.379, 4.453, 7.897], [7.419, 0.94, 9.718], [3.046, 9.422, 9.982], [1.242, 4.994, 6.345], [0.971, 6.608, 6.377], [2.607, 6.786, 9.535], [9.785, 1.959, 14.222], [8.847, 0.073, 9.767], [5.948, 9.302, 10.178], [6.899, 4.156, 10.19], [9.262, 3.897, 6.805], [3.867, 6.323, 8.634], [4.467, 7.362, 12.639], [5.434, 0.229, 8.061], [4.122, 8.143, 6.246], [0.734, 8.317, 10.486], [6.134, 4.733, 8.935], [9.126, 5.378, 7.447], [7.634, 10.082, 6.404], [3.843, 5.244, 7.44], [3.516, 2.473, 17.463], [5.363, 7.693, 21.258], [5.361, 10.416, 21.064], [0.164, 2.416, 17.525], [8.862, 7.692, 21.256], [7.114, 5.206, 23.019], [0.014, 7.518, 17.67], [7.115, 3.686, 19.215], [8.865, 10.416, 21.065], [0.112, 2.766, 23.069], [8.862, 3.913, 22.646], [8.846, 4.857, 18.931], [7.107, 2.352, 17.582], [3.611, 5.207, 23.019], [8.86, 2.442, 21.256], [3.724, 7.685, 17.978], [3.611, 8.015, 23.071], [7.112, 2.765, 23.074], [9.036, 10.331, 18.962], [0.131, 1.111, 19.347], [7.402, 7.721, 15.514], [8.864, 9.162, 22.648], [0.113, 8.015, 23.071], [0.113, 10.457, 23.022], [1.794, 7.404, 12.769], [1.819, 4.97, 18.914], [5.615, 8.733, 17.889], [2.423, 9.042, 17.207], [7.092, 6.29, 19.306], [8.478, 8.722, 17.905], [0.259, 9.115, 18.881], [0.111, 5.207, 23.019], [1.863, 3.912, 22.646], [7.054, 7.362, 17.371], [3.663, 6.334, 19.46], [5.282, 1.044, 17.312], [7.112, 10.455, 23.021], [3.621, 1.131, 19.363], [6.971, 2.31, 15.496], [8.864, 5.166, 21.062], [3.59, 3.869, 19.045], [1.863, 10.415, 21.064], [5.363, 5.167, 21.063], [5.363, 2.442, 21.259], [7.116, 0.833, 19.294], [5.363, 3.913, 22.646], [7.112, 6.578, 21.546], [5.461, 3.621, 17.367], [0.098, 3.804, 19.13], [0.018, 6.311, 19.407], [1.863, 2.441, 21.256], [8.893, 0.906, 17.304], [3.612, 2.766, 23.072], [3.612, 1.326, 21.547], [5.387, 4.897, 18.956], [7.113, 8.014, 23.073], [1.861, 5.166, 21.063], [1.863, 9.162, 22.647], [1.884, 1.156, 17.421], [3.608, 9.087, 19.405], [0.111, 6.577, 21.545], [5.363, 9.163, 22.648], [0.111, 1.327, 21.546], [1.862, 7.693, 21.255], [3.612, 10.456, 23.022], [3.742, 2.748, 15.538], [8.816, 3.486, 17.347], [1.959, 10.267, 18.862], [-0.047, 8.043, 15.733], [7.111, 1.327, 21.548], [3.612, 6.578, 21.545], [5.232, 10.388, 18.956], [4.601, 4.841, 15.531], [8.917, 6.172, 17.308], [8.552, 3.162, 11.288], [8.722, 9.601, 15.594], [5.855, 5.004, 12.067], [2.095, 8.516, 15.11], [0.178, 2.228, 15.495], [5.197, 6.25, 17.314], [6.658, 4.797, 14.482], [8.881, 6.005, 14.711], [1.784, 3.712, 17.304], [1.868, 6.545, 17.586], [5.062, 1.076, 14.658], [8.377, 5.187, 12.217], [1.848, 3.521, 11.495], [8.983, 0.613, 14.039]]}, "run_times": ["melt and quench of 2 cells with the learned potential PET-MAD, 64 runs (160 atoms): 1,913 to 5,039 s each on 4 vCPUs (AMD EPYC, Intel Xeon).", "r²SCAN relaxation, 128 runs (160 atoms): 140 to 830 s each on 16 vCPUs (AMD EPYC, Intel Xeon).", "HSE06 single point, 4 runs (160 atoms): 437 to 638 s each on 16 vCPUs (AMD EPYC)."]}